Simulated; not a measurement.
{"formula": "Sc6RhAs2", "space_group": "P-62m", "property": "plasma frequency and Fermi velocity", "method": {"name": "r²SCAN", "program": "The DFT code and BoltzTraP2 26.3.1", "known_error": "In our tests on 28 metals, its plasma frequencies missed the measured ones by 13% in the median and were mostly too high, most of all in the magnets Fe and FeSn, at 1.7 and 2.6 times the measured."}, "notes": ["BoltzTraP2 interpolated the bands from 108 irreducible k-points. The sums over the Fermi surface are at 300 K, without spin–orbit coupling. The plasma frequency is Drude's, unscreened. All electrons are taken to have one mean free path λ, which isn't calculated. Correlations that make electrons heavier are left out.", "These are the figures of the magnetic order that is given, and can change much with that order.", "The remaining notes are on the crystal's structure and ground state.", "r²SCAN can give a metal moments that are too large, or that the real one lacks, and can choose the wrong order."], "values": {"plasma_frequency_eV": 2.03, "rms_fermi_velocity_1e5_m_per_s": 2.59, "resistivity_times_mean_free_path_1e-16_ohm_m2": 32.5, "lowest_plasma_frequency_eV": 1.33, "highest_plasma_frequency_eV": 2.98, "resistivity_times_mean_free_path_along_best_axis_1e-16_ohm_m2": 15.6, "resistivity_times_mean_free_path_along_worst_axis_1e-16_ohm_m2": 71.0, "spin_polarisation_of_current_percent": 38}, "structure": {"cell": {"a": 7.389, "c": 3.842}, "sites": [["Sc", "3f", 0.4084, 0, 0], ["Sc", "3g", 0.7504, 0, 0.5], ["Rh", "1a", 0, 0, 0], ["As", "2d", "1/3", "2/3", 0.5]], "relaxed_in": "r²SCAN", "starting_structure": "a calculated one from the Alexandria database"}, "ground_state": {"method": "r²SCAN", "program": "dft", "energy_above_hull_meV_per_atom": 21, "magnetic_order": "ferromagnetic"}, "notes_on_the_results": {"notes": ["The plasma frequency is 1.33 eV in the ab plane and 2.98 along c, with a root mean square of 2.03.", "The resistivity times λ is 71.0 × 10⁻¹⁶ Ω m² in the ab plane and 15.6 along c, with a harmonic mean of 32.5.", "The mean plasma frequency is 1.69 eV for the majority spin and 1.14 eV for the minority spin, which add in squares. In these sums the two spins have 0.33 and 0.15 states per eV and atom, with root-mean-square velocities of 2.59 and 2.59 × 10⁵ m/s. With one relaxation time, the current's spin polarisation is 38%, in favour of the majority spin."]}, "run_times": {"this_property": ["r²SCAN single point with band energies, 3 runs (9 atoms, 624 k-points, spin-polarised): from 20 s (bands at 56 k-points) to 47 s (bands at 320 k-points) on 16 vCPUs (AMD EPYC), summing to 98 s.", "BoltzTraP2, band interpolation and Boltzmann transport, 2 runs (9 atoms, 14 bands): 5 s (56 irreducible k-points) and 5 s (108 irreducible k-points) on 4 vCPUs (Intel Xeon).", "Together these used 27 vCPU-minutes."]}}